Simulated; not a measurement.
{"formula": "VRhIrPt", "space_group": "Pmmm", "property": "Bader charges", "method": {"name": "r²SCAN, with Bader's analysis of the density", "program": "our DFT code", "known_error": "In our tests on over 100 crystals, our DFT code's and VASP's mean charges of an element differed by 0.01 e in the median, and by about 0.3 e at most, in perchlorates, where our DFT code's match a calculation with all the electrons."}, "notes": ["A Bader charge is not an oxidation state: in a salt it's usually smaller, and in an alloy it also counts how the atoms share the space.", "Our own script averages the atoms' charges, and gives any maximum of the density on a bond between two like atoms of a non-metal or metalloid to those atoms.", "Electrons between the atoms, as in an electride, count as an atom's unless the density has a maximum there.", "The values leave out spin–orbit coupling.", "The remaining notes are on the crystal's structure and ground state.", "r²SCAN can give a metal moments that are too large, or that the real one lacks, and can choose the wrong order."], "caution": "The crystal's structure or ground state is in some doubt; see the notes after the results.", "values": {"mean_charges_e": {"V": 1.37, "Rh": -0.2, "Ir": -0.53, "Pt": -0.65}, "mean_basin_volumes_Å3": {"V": 8.9, "Rh": 14.2, "Ir": 16.4, "Pt": 16.4}}, "structure": {"cell": {"a": 3.77, "b": 3.82, "c": 3.881}, "sites": [["V", "1a", 0, 0, 0], ["Rh", "1d", 0.5, 0, 0.5], ["Ir", "1f", 0.5, 0.5, 0], ["Pt", "1g", 0, 0.5, 0.5]], "relaxed_in": "r²SCAN", "starting_structure": "a calculated one from the Alexandria database"}, "ground_state": {"method": "r²SCAN", "program": "our DFT code", "energy_above_hull_meV_per_atom": 24, "magnetic_order": "ferromagnetic", "kind_of_order_is_decided_in_this_method": false}, "notes_on_the_results": {"notes": ["The remaining notes are on the crystal's structure and ground state.", "The magnetic order is undecided, since the lowest states are too close to rank with confidence."]}, "run_times": {"this_property": ["Our DFT code, r²SCAN single point with Bader charges (4 atoms, 4,050 k-points, spin-polarised): 42 s on 16 vCPUs (AMD EPYC)."]}}